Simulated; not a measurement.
{"material": "amorphous Al₄₆B₃₀Si₂₄ oxynitride with 36% N", "family": "silicate glasses and oxynitrides", "design": {"base": "Al", "second": "Si", "second_percent": 24, "third": "B", "third_percent": 30, "fourth": null, "fourth_percent": 0, "nitrogen": 36}, "nominal_atomic_percent": {"Al": 19.39, "B": 12.64, "N": 20.83, "O": 37.03, "Si": 10.11}, "method": "One cell of this glass, which learned potentials quenched from the melt and DFT then relaxed. One cell's values scatter about the glass's. Springs kept the hot anions from pairing. So fast a quench leaves more disorder than a real glass has, and the composition may really crystallise or unmix. VASP then calculated the cells in r²SCAN+rVV10 at one k-point, without spin. A cell counts as relaxed if no force is over 0.15 eV/Å. A learned potential proposes how the ions follow a strain or a field, and directions in which it slides are pinned. That can leave one cell's modulus a fifth too high. The moduli are Voigt's averages, an upper bound. Neighbours are counted within 1.32 times the cation's usual distance to its three nearest anions, and their means are over the cations. The mean bond length averages each kind of bond's median. The formation energy is from the elements' crystals and molecules, whose runs had their own cutoff and k-meshes, with no correction. The electrons' responses are plain r²SCAN's. The spectrum is of independent electrons on a finer mesh, with the empty bands raised by HSE06's shift. Tauc's line is fitted where α is 30,000 to 200,000 per cm, and no gap is given where it ends well below the cells' lowest transitions. The index is at 633 nm, from ε∞ in a finite field, with that spectrum's dispersion.", "check_against_measurements": {"summary": "Against measurements on dense films and bulk glasses of oxides and oxynitrides, this method's mean error, and its root-mean-square error in a change, were: density 1% low and 5% (45 cases); Young's modulus 18% low and 21% (29 cases); index 1% high and 3% (34 cases); dielectric constant κ 3% low and 37% (76 cases); Tauc gap 13% low and 23% (31 cases, and 1 with no value). Over amorphous materials of all sorts, they were 1% high and 2% for 50 bond lengths, and 1% high and 13% for 53 coordination numbers. No formation energy or thermal conductivity was compared.", "properties": {"density": {"bar": "met", "least_change_taken_as_resolved": "12%"}, "Young's modulus": {"bar": "missed, with an error in a change of 21% (23% among films), against a bar of 11% and 64% for predicting no change", "least_change_taken_as_resolved": "26%"}, "refractive index": {"bar": "missed, with an error in a change of 4.1% among films, against a bar of 3.5% and 19% for predicting no change", "least_change_taken_as_resolved": "7%"}, "dielectric constant κ": {"bar": "missed, with an error in a change of 37% (45% among films), against a bar of 15% and 90% for predicting no change", "least_change_taken_as_resolved": "57%"}, "Tauc gap": {"bar": "missed, with an error in a change of 23%, against a bar of 9% and 39% for predicting no change", "least_change_taken_as_resolved": "26%"}, "mean bond length": {"bar": "missed, with an error in a change of 2.7% among films, against a bar of 2% and 22% for predicting no change", "least_change_taken_as_resolved": "4%"}, "mean coordination number": {"bar": "missed, with an error in a change of 13% (15% among films), against a bar of 10% and 69% for predicting no change", "least_change_taken_as_resolved": "17%"}}}, "caution": "Some of these results are doubtful; see the notes after them.", "atoms_in_the_cell": {"Al": 20, "B": 13, "N": 21, "O": 38, "Si": 10}, "density_g_per_cm3": 2.745, "youngs_modulus_gpa": 146.93, "mean_coordination": 3.86, "mean_bond_length_angstrom": 1.698, "formation_energy_ev_per_atom": -2.234, "static_dielectric_constant": 6.909, "refractive_index": 1.751, "tauc_gap_ev": 5.245, "bulk_modulus_gpa": 111.046, "shear_modulus_gpa": 57.418, "electronic_dielectric_constant": 3.004, "hse06_gap_between_levels_at_gamma_ev": 4.674, "failures": [], "structure_from_the_learned_potential": {"cubic_cell_side_angstrom": 10.407, "positions_angstrom": {"Al": [[0.809, 1.96, 0.156], [7.589, 2.333, 4.258], [1.55, 5.182, 8.014], [8.913, 6.909, 4.6], [9.627, 0.195, 8.22], [4.9, 4.096, 3.09], [10.174, 2.746, 8.253], [5.635, 8.719, 0.693], [5.297, 5.878, 0.974], [3.675, 0.161, 6.521], [4.625, 5.773, 8.154], [2.95, 7.056, 10.158], [2.246, 0.467, 8.602], [0.235, 3.889, 4.544], [1.786, 7.705, 3.818], [0.755, 9.399, 5.967], [4.086, 3.208, 7.32], [0.125, 6.802, 0.177], [3.239, 9.818, 3.681], [8.155, 8.834, 6.251]], "B": [[3.169, 8.571, 7.549], [0.148, 1.632, 4.852], [5.213, 7.949, 6.342], [3.242, 0.329, 0.835], [7.727, 7.023, 10.195], [0.422, 6.41, 5.839], [6.6, 6.582, 5.965], [1.875, 4.717, 0.435], [6.426, 3.531, 8.859], [7.843, 2.181, 6.864], [6.468, 4.089, 6.361], [6.683, 5.151, 3.969], [1.607, 5.203, 2.813]], "N": [[5.783, 4.163, 7.693], [3.517, 2.917, 3.059], [1.461, 5.659, 9.816], [5.464, 5.858, 3.163], [2.667, 10.209, 2.01], [3.861, 1.422, 8.009], [7.015, 2.759, 5.997], [8.765, 1.727, 7.655], [5.896, 7.676, 5.142], [2.124, 9.616, 7.32], [4.297, 8.901, 6.719], [0.192, 0.37, 1.004], [6.554, 5.19, 5.469], [7.166, 6.149, 0.831], [6.772, 7.978, 9.78], [2.103, 3.283, 0.464], [5.716, 10.203, 9.815], [0.671, 1.243, 8.797], [1.347, 2.429, 4.93], [6.037, 8.773, 2.597], [4.091, 1.472, 0.656]], "O": [[0.728, 8.464, 2.657], [4.79, 4.069, 1.289], [9.696, 9.28, 7.055], [10.338, 0.377, 5.169], [3.239, 7.502, 8.415], [9.814, 6.297, 1.719], [8.319, 9.631, 1.827], [5.678, 6.87, 7.184], [1.368, 8.15, 0.282], [2.843, 10.151, 10.057], [9.91, 3.14, 10.038], [3.233, 4.713, 7.694], [4.385, 5.72, 9.846], [7.6, 3.923, 9.453], [7.991, 5.803, 3.489], [8.574, 10.05, 9.586], [8.462, 3.978, 1.651], [0.128, 7.623, 5.144], [8.274, 8.743, 4.38], [1.938, 5.986, 3.883], [1.215, 6.471, 6.871], [7.129, 9.611, 7.414], [4.287, 7.567, 0.91], [9.03, 7.027, 9.742], [7.235, 0.706, 3.764], [0.486, 3.981, 7.409], [9.41, 2.533, 4.478], [8.007, 7.035, 6.191], [3.632, 0.767, 4.818], [2.013, 9.181, 4.763], [10.024, 5.427, 5.244], [3.937, 3.149, 5.602], [6.608, 3.698, 3.538], [2.262, 5.448, 1.602], [3.68, 8.061, 3.565], [8.116, 1.644, 0.721], [0.696, 4.229, 2.916], [5.865, 2.469, 9.441]], "Si": [[8.381, 5.602, 1.833], [2.996, 2.358, 4.554], [8.407, 3.173, 0.27], [5.249, 7.557, 3.555], [7.416, 9.598, 3.192], [3.545, 2.926, 1.339], [8.933, 0.224, 0.75], [4.864, 1.206, 9.542], [1.214, 9.411, 1.456], [6.985, 9.436, 9.019]]}}, "structure_relaxed_by_dft": {"cubic_cell_side_angstrom": 10.407, "positions_angstrom": {"Al": [[0.82, 1.952, 0.133], [7.591, 2.338, 4.244], [1.56, 5.186, 8.001], [8.908, 6.907, 4.602], [9.623, 0.199, 8.221], [4.898, 4.094, 3.096], [10.16, 2.758, 8.245], [5.639, 8.724, 0.696], [5.306, 5.868, 0.989], [3.68, 0.155, 6.524], [4.625, 5.78, 8.165], [2.964, 7.042, 10.166], [2.243, 0.468, 8.596], [0.231, 3.885, 4.537], [1.772, 7.715, 3.818], [0.754, 9.394, 5.975], [4.097, 3.209, 7.319], [0.129, 6.8, 0.16], [3.234, 9.822, 3.69], [8.165, 8.827, 6.263]], "B": [[3.174, 8.557, 7.552], [0.149, 1.628, 4.859], [5.214, 7.947, 6.351], [3.239, 0.341, 0.849], [7.729, 7.014, 10.192], [0.427, 6.412, 5.831], [6.595, 6.571, 5.966], [1.873, 4.713, 0.43], [6.425, 3.543, 8.865], [7.825, 2.17, 6.856], [6.471, 4.088, 6.352], [6.678, 5.154, 3.969], [1.608, 5.207, 2.809]], "N": [[5.794, 4.163, 7.691], [3.512, 2.917, 3.061], [1.464, 5.654, 9.808], [5.46, 5.861, 3.161], [2.67, 10.215, 2.02], [3.865, 1.42, 8.009], [7.001, 2.751, 5.983], [8.748, 1.727, 7.657], [5.879, 7.665, 5.145], [2.13, 9.601, 7.327], [4.313, 8.907, 6.737], [0.2, 0.368, 0.981], [6.556, 5.188, 5.463], [7.168, 6.138, 0.826], [6.791, 7.993, 9.796], [2.106, 3.28, 0.457], [5.709, 10.207, 9.816], [0.669, 1.253, 8.773], [1.342, 2.428, 4.926], [6.035, 8.776, 2.598], [4.097, 1.475, 0.664]], "O": [[0.725, 8.471, 2.645], [4.786, 4.071, 1.299], [9.703, 9.27, 7.071], [10.331, 0.376, 5.194], [3.252, 7.477, 8.415], [9.821, 6.307, 1.707], [8.326, 9.635, 1.832], [5.676, 6.857, 7.19], [1.381, 8.138, 0.28], [2.806, 10.178, 10.07], [9.917, 3.135, 10.035], [3.241, 4.708, 7.708], [4.397, 5.718, 9.86], [7.61, 3.914, 9.457], [7.992, 5.819, 3.482], [8.572, 10.052, 9.59], [8.485, 3.979, 1.661], [0.123, 7.633, 5.141], [8.261, 8.74, 4.385], [1.93, 5.995, 3.885], [1.238, 6.474, 6.854], [7.125, 9.612, 7.409], [4.296, 7.568, 0.915], [9.034, 6.995, 9.719], [7.238, 0.706, 3.772], [0.491, 3.985, 7.398], [9.404, 2.533, 4.472], [8.007, 7.034, 6.192], [3.632, 0.77, 4.825], [2.004, 9.189, 4.765], [10.024, 5.429, 5.238], [3.926, 3.165, 5.605], [6.606, 3.7, 3.53], [2.269, 5.45, 1.598], [3.671, 8.063, 3.569], [8.123, 1.645, 0.728], [0.691, 4.234, 2.91], [5.843, 2.494, 9.461]], "Si": [[8.388, 5.605, 1.833], [2.993, 2.364, 4.556], [8.42, 3.175, 0.278], [5.24, 7.558, 3.554], [7.415, 9.6, 3.194], [3.546, 2.925, 1.345], [8.938, 0.225, 0.752], [4.862, 1.216, 9.544], [1.225, 9.413, 1.442], [6.979, 9.442, 9.019]]}}, "notes_on_the_results": {"known_limit": "Over the 6 cells of amorphous Al₄₆B₃₀Si₂₄ oxynitride with 36% N, 8 of the 76 B atoms have only two neighbours. The learned potential's fast quench often leaves such atoms, so boron's coordination here, and the properties that depend on it, needn't be a real glass's."}, "run_times": ["melt and quench on the learned potential PET-MAD-S 1.6 (with VASP's single points, to correct its pressure), 6 runs (97 to 102 atoms): 7,514 to 8,018 s each on 4 vCPUs (AMD EPYC).", "r²SCAN+rVV10 relaxation in VASP, 6 runs (97 to 102 atoms): 140 to 540 s each on 16 vCPUs (AMD EPYC).", "r²SCAN response to a field in VASP, 4 runs (100 to 102 atoms): 583 to 1,070 s each on 16 vCPUs (AMD EPYC, Intel Xeon).", "r²SCAN+rVV10 force constants in VASP, 4 runs (100 to 102 atoms): 347 to 614 s each on 16 vCPUs (AMD EPYC, Intel Xeon).", "r²SCAN+rVV10 elastic constants in VASP, 6 runs (97 to 102 atoms): 541 to 1,035 s each on 16 vCPUs (AMD EPYC, Intel Xeon).", "HSE06 levels in VASP, 4 runs (100 to 102 atoms): 114 to 140 s each on 16 vCPUs (AMD EPYC).", "r²SCAN optical spectrum in VASP, 4 runs (100 to 102 atoms): 359 to 629 s each on 16 vCPUs (AMD EPYC)."]}